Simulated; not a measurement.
{"formula": "AsSe2", "space_group": "C2", "property": "doping limits", "method": {"name": "r²SCAN+rVV10 supercells of the charged native defects, at one k-point, corrected for their size, and set against HSE06's band edges", "program": "VASP 6.6.1, with our DFT code for the band edges and the permittivity, and pydefect 0.10.1 for the correction", "known_error": "Where two crystals' limits differed by 0.75 eV or more, the one with the lower value had reached the higher measured carrier density in 26 of 26 p-type pairs, mostly against three oxides, and 36 of 47 n-type ones, and in wide gaps the limits can be too hopeful by 0.7 eV or more."}, "notes": ["A limit is the Fermi level at which the first of these native defects costs nothing, and says nothing of whether a dopant dissolves or is shallow.", "The remaining notes are on the crystal's structure and ground state.", "The gap in r²SCAN+rVV10 is typically 20 to 30% too narrow, by our tests."], "values": {"host_band_gap_eV": 1.77, "p_type_limit_above_valence_band_eV": null, "n_type_limit_below_conduction_band_eV": null, "growth_for_these_limits": "the only one that competing phases leave"}, "structure": {"cell": {"a": 15.449, "b": 4.167, "c": 11.925, "beta": 124.1}, "sites": [["As", "4c", 0.1322, 0, 0.4403], ["As", "4c", 0.1841, 0.9133, 0.059], ["Se", "4c", 0.0333, 0.2789, 0.932], ["Se", "4c", 0.0916, 0.3678, 0.5662], ["Se", "4c", 0.168, 0.7924, 0.8515], ["Se", "4c", 0.2039, 0.3793, 0.3512]], "relaxed_in": "r²SCAN+rVV10", "starting_structure": "a calculated one from the Alexandria database"}, "ground_state": {"method": "r²SCAN+rVV10", "program": "our DFT code", "energy_above_hull_meV_per_atom": 15, "magnetic_order": "none"}, "notes_on_the_results": {"notes": ["The limits are from vacancies of As and Se; interstitial As and Se; the antisites As on Se and Se on As. Of the sites of Se, only three were calculated. Net charges are in brackets, with any spin. The elements' usual charges are no guide here, so each is taken with its electrons paired at growing charges of both signs, up to one that is too great for it, and beyond 4 only as far as its ions' full charges lead. Unpaired electrons are tried where one of those states has a level for them. A listed state needn't be the defect's stable one anywhere in the gap, and at a high charge may include carriers that the host traps beside it. A defect that rebuilds its bonds in a way that wasn't calculated may cost less, which would make a limit too hopeful. The supercell has 48 atoms, and its images lie 9.9 Å apart. There, at one mean-value k-point, away from Γ, VASP relaxed 142 defect structures with PBEsol, and then, with r²SCAN+rVV10, each defect's best at each charge that it held. A relaxation stops, often at its first step in the second functional, once it is predicted to gain under 4 meV more in the first or 8 meV in the second, and that gain is counted. One that runs out of steps may have up to 50 meV left. The size correction (after Kumagai and Oba) uses a static permittivity of 7.4 to 18.3 by axis.", "Aligned by the mean electrostatic potential, HSE06's valence-band top lies 0.21 eV below r²SCAN+rVV10's, and its conduction-band bottom 0.29 eV above r²SCAN+rVV10's, whose gap is 1.27 eV with the supercell's settings. The chemical potentials are bounded by the crystal's competing phases, calculated in our DFT code with r²SCAN+rVV10 at 0 K. Any lower form of its own formula is ignored. These energies put the crystal 15 meV per atom above its competing phases of other formulas, which is within the functional's error, so it is taken as level with them, which narrows the chemical potentials' range or fixes them.", "p-type limit: not settled, since the whole cell rearranged around one form of interstitial As (3+) and interstitial Se (4+), which might pin first. The structures that did settle put it at −0.02 eV or more, counted from the valence-band top into the gap. Only with the Fermi level at that value would interstitial Se (2+) cost nothing. This is with chemical potentials, counted from the elements at 0 K, of −0.34 eV for As and 0.00 eV for Se, in equilibrium with elemental Se and solid As₂Se₃ from the Materials Project.", "In that growth, with the Fermi level at the valence-band top, the formation energies, in the order in which the donors would pin it, are 0.04 eV for interstitial Se (2+), 0.20 eV for Se on As (+), 0.51 eV for the Se vacancy (2+), 0.95 eV for interstitial As (3+), 1.75 eV for interstitial As (5+), 0.49 eV for the As vacancy (+), 0.98 eV for interstitial As (2+, spin 1/2), 0.68 eV for As on Se (+) and 1.07 eV for interstitial As (+). Where a defect costs more at a greater charge, by these energies it never takes that charge with the Fermi level in the gap. Interstitial Se (2+) has 2 Se at 2.39 Å, and 2 As atoms have moved 0.6 to 0.7 Å away from it.", "n-type limit: not settled, since the whole cell rearranged around one form of the As vacancy (5−), one form of the Se vacancy (4−), interstitial Se (2−), interstitial Se (4−), one form of As on Se (3−), Se on As (5−) and Se on As (7−), which might pin first. The structures that did settle put it at 0.37 eV or more, counted from the conduction-band bottom into the gap. With the Fermi level at that value, the As vacancy (3−) costs nothing. This is in the same growth.", "In that growth, with the Fermi level at the conduction-band bottom, the formation energies, in the order in which the acceptors would pin it, are −1.10 eV for the As vacancy (3−), −1.15 eV for the As vacancy (5−), −0.45 eV for the As vacancy (2−, spin 1/2), −0.62 eV for Se on As (3−), −0.39 eV for the Se vacancy (2−), −0.19 eV for As on Se (−), −0.15 eV for Se on As (−), −0.32 eV for As on Se (3−), 0.25 eV for the Se vacancy (4−), 0.10 eV for the As vacancy (−), 0.48 eV for the Se vacancy (3−, spin 1/2), 1.15 eV for interstitial As (3−), 0.42 eV for interstitial As (−) and 0.91 eV for interstitial Se (−, spin 1/2). Where a defect costs more at a greater charge, by these energies it never takes that charge with the Fermi level in the gap. Around the As vacancy (3−), its 3 nearest Se (at first 2.40 to 2.48 Å away) move about 0.15 Å outwards.", "The As vacancy (3+), the As vacancy (2+), the Se vacancy (4+), the Se vacancy (3+), interstitial As (4+), As on Se (3+), As on Se (2+), Se on As (3+) and Se on As (2+) are left out, since each doesn't hold that charge here, and takes electrons from the valence band or from distant atoms. The As vacancy (4−), interstitial As (2−), As on Se (2−) and Se on As (2−) are left out, since each doesn't hold that charge here, and gives electrons to the conduction band or to distant atoms. Whether a defect holds a charge was tested only in PBEsol or r²SCAN, so a state that is left out might be held with the Fermi level between r²SCAN's band edge and HSE06's. A hole or an electron in a wide orbital that is made of a band's own states is taken to move with that band's edge from r²SCAN to HSE06. The formation energies above include that change, which is 0.57 eV for interstitial As (3−)."]}, "run_times": {"this_property": ["Our DFT code, r²SCAN single point, 2 runs (12 atoms): 17 s (36 k-points) and 41 s (120 k-points) on 4 vCPUs (AMD EPYC).", "Our DFT code, r²SCAN single point with band energies (12 atoms, 36 k-points, bands at 84 k-points): 17 s on 16 vCPUs (AMD EPYC).", "Our DFT code, r²SCAN single point with band energies, 4 runs (12 atoms): from 14 s (36 k-points, bands at 15 k-points) to 25 s (81 k-points, bands at 4 k-points) on 4 vCPUs (AMD EPYC), summing to 78 s.", "Our DFT code, HSE06 single point with band energies (12 atoms, 54 k-points, bands at 6 k-points): 4.5 min on 16 vCPUs (AMD EPYC).", "Our DFT code, r²SCAN DFPT Γ-point phonons, permittivity and Born charges with their ground state (12 atoms, 80 k-points, further k-points of its own for the field's response): 1.8 min on 16 vCPUs (AMD EPYC).", "pydefect, finite-size charge corrections, 166 runs: 2 to 3 s each on 4 vCPUs (AMD EPYC), summing to 6.7 min.", "Its runs, timed or not, include those on the perfect crystal, and any on an element, but not those behind its hull of competing phases."]}}